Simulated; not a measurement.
{"formula": "Zr6CI12", "space_group": "R-3", "property": "orbital make-up of the electronic states", "method": {"name": "r²SCAN+rVV10, with Löwdin's projections of the states", "program": "our DFT code", "known_error": "In our tests on 61 crystals, our DFT code and VASP agreed within 0.05 eV on a centre and 1 point on a share nine times in ten, but another choice of orbitals often changes a share by 10 to 60% of itself, and typically moves a centre by 0.1 eV, or by 0.3 for an early metal's d and 0.7 for a metal's p."}, "notes": ["Our DFT code projects the states on free atoms' orbitals, made orthogonal by Löwdin's method, and our own script averages over energy, so counts and shares are approximate.", "A shell's centre is the mean energy of the middle 80% of its filled states, over all its element's atoms, and its marks are the means around their 10% and 90% points. Its count includes its share of the bonds, so a formally empty shell has one too.", "Energies are from the valence-band top, and states are counted down to −17 eV. A shell may have gaps between its marks, so its centre is a mean and needn't be a level. Weight in a distant band can pull a mark far out, and the centre too.", "The shares of the highest filled and the lowest empty state are means over any states that are degenerate with them. Those within 0.3 eV can differ, since a flatter band nearby can outweigh that state.", "The rest of the states lies in shells that aren't named, such as most elements' outer s, or in no orbital, as between the atoms. Most metals' empty p shells aren't projected on, so their neighbours' counts and shares take in part of that weight.", "These states are calculated without spin–orbit coupling, which would split I 5p."], "caution": "The crystal's structure or ground state is in some doubt; see the notes after the results.", "structure": {"cell": {"a": 14.582, "c": 10.056}, "sites": [["Zr", "18f", 0.0405, 0.1423, 0.8707], ["C", "3a", 0, 0, 0], ["I", "18f", 0.0224, 0.5861, 0.6664], ["I", "18f", 0.0512, 0.1772, 0.3242]], "relaxed_in": "r²SCAN+rVV10", "starting_structure": "a calculated one from the Materials Project"}, "values": {"filled_shells": {"Zr 4d": {"electrons_per_atom": 3.0, "centre_eV": -3.31, "lower_mark_eV": null, "upper_mark_eV": -1.0}, "C 2p": {"electrons_per_atom": 3.2, "centre_eV": -4.44, "lower_mark_eV": -5.6, "upper_mark_eV": -3.9}, "I 5p": {"electrons_per_atom": 5.2, "centre_eV": -3.95, "lower_mark_eV": -5.5, "upper_mark_eV": -2.5}}, "shares_within_0.3_eV_of_the_valence_band_top_percent": {"Zr 4d": 68, "I 5p": 27, "the rest": 4}, "shares_within_0.3_eV_of_the_conduction_band_bottom_percent": {"Zr 4d": 81, "I 5p": 10, "C 2p": 2, "the rest": 7}, "shares_of_the_highest_filled_state_percent": {"Zr 4d": 66, "I 5p": 29, "the rest": 4}, "shares_of_the_lowest_empty_state_percent": {"Zr 4d": 84, "I 5p": 8, "C 2p": 1, "the rest": 7}}, "ground_state": {"method": "r²SCAN+rVV10", "program": "our DFT code", "energy_above_hull_meV_per_atom": 0, "magnetic_order": "none"}, "notes_on_the_results": {"notes": ["Part of Zr 4d lies far down, among the s bands, which pull its lower mark down to −8.1 eV, so that isn't given as a value.", "The remaining notes are on the crystal's structure and ground state.", "The ground state's band edges weren't searched for again with spin–orbit coupling, so its gap with that may be too wide.", "In r²SCAN+rVV10, a gap as narrow as this crystal's is often half the real one, or less."]}, "run_times": {"this_property": ["Our DFT code, r²SCAN+rVV10 single point with density of states (19 atoms, 4×4×4 k-mesh, 7×7×7 k-mesh for the density of states): 55 s on 16 vCPUs (AMD EPYC)."]}}